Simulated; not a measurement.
{"film": "amorphous In–Ga oxide (In:Ga = 2:1)", "defect": "one added H", "method": "Plane-wave PAW DFT in VASP 6.6.1, with the potentials In_d, Ga_d_GW, Zn, O and H, at 450 eV, in a periodic amorphous cell of about 72 metal atoms, made self-consistent at the one k-point (¼, ¼, ¼). Each run begins with a rough one in PBEsol, which in a charged cell gives a BRMIX warning, as it starts from neutral atoms. Every run is a single point at a structure that r²SCAN relaxed in our DFT code, in a cell that a learned potential had quenched. A defect's structure is a minimum from a search about one site. It needn't be the lowest there, nor its charge the stable one. The cell has one defect for about 100 O, and a uniform background cancels any charge. Its O are matched to the perfect film's by the least movement, which also names any vacant site, and a distance from the defect is from the nearest of that site and its H. r²SCAN and LAK are meta-GGAs, and HSE06 is a screened hybrid. A quadrupole coupling, as NMR sees it, is C_Q = eQV_zz/h, where V_zz is the largest principal value in size of the electric field gradient at the nucleus, with the atoms at rest and no spin. η is that tensor's asymmetry, from 0 to 1, and near 1 the sign of C_Q means little. Q is 2.85783 for ²H, −25.58 for ¹⁷O, 772 for ¹¹⁵In, 107 for ⁷¹Ga and 122 for ⁶⁷Zn, in mb (Pyykkö, Mol. Phys. 116, 1328, 2018), the last good to 8%. The cores are frozen, so their polarisation is left out. The atoms described are any H, any hydroxyl's O, the nearest metal to any H on metal and, where electrons are trapped, the nearby metal or pair of metals whose spheres gain most s electrons in r²SCAN. Beside an H, those must also match the metals that hold the electrons in our DFT code. If that leaves no O or no metal, the most changed one is added, which is that within 4 Å whose 1s level the defect moves most, up or down. In, Ga and Zn count as bonded to O within 2.65, 2.35 and 2.5 Å, and to H within 2.45, 2.2 and 2.25, and H to O within 1.3.", "film's_making": "The film is modelled by 8 cubic, periodic and stoichiometric cells of 180 atoms, with no surface and no hydrogen of their own. A learned potential cooled each from a melt, at 10 K/ps from 1,900 to 700 K, at no pressure. r²SCAN relaxed the cells to zero pressure, though a cube keeps a shear stress of about 1 GPa, and aged them: it put a vacancy (neutral, and +2) or a proton at each O, or a hydride beside each metal atom, relaxed, undid that and relaxed again, and kept any form that was over 0.04 eV lower with no O–O or metal–metal bond. A wider search can still find lower ones. A sputtered or ALD film isn't made so, and its structure may differ.", "known_errors": "Against PySCF's r²SCAN with all electrons in 11 small molecules, the gradients at In, Ga and Zn were on average 10 to 12% too small with the usual potentials, and 2 to 4% with semicore ones, which free the next s and p shells. With either they were about 4% too small at O, and 3% too large at H. In four cells of amorphous InGaZnO₄, semicore potentials raised In's by 10%, Ga's by 9% and Zn's by 4%. No value here is corrected for that. In five defects' cells with the usual potentials, a cutoff of 600 eV or four k-points moved an element's in r²SCAN by under 1% on average. No larger cell was tried, and no second code has repeated a film.", "lab_check": "Against seven measured couplings of Zn, Ga and O in crystalline oxides and hydroxides, r²SCAN's median miss was 20%, which misses our bar of 15%, LAK's 20% and HSE06's 18%. r²SCAN's were 20 to 26% too small at three Ga, 43% at the one Zn, and up to 17% too large at three O. With semicore potentials, which we tried afterwards, its median miss was 18%. We found none at In or H, or in a film.", "series": "Quadrupole couplings: added H atoms in amorphous In–Ga oxide (In:Ga = 2:1)", "cell": {"name": "cell 6, site 78", "atoms_with_no_defect": "In48 Ga24 O108", "side_Å": 13.28, "film's_density_g/cm³": 6.44}, "charge": "−1", "hydrogen_is": "H on metal", "atoms_within_4_Å_of_the_defect_or_described_below,_by_their_numbers_in_this_cell,_xyz_in_Å": "H 180: 0.00 0.00 0.00; Ga 57: 0.12 -0.64 1.39; In 24: -1.79 0.25 -1.72; O 134: -2.50 -0.71 0.01; O 151: 2.51 0.62 -0.47; Ga 59: 2.24 -1.34 -0.43; O 131: -0.13 1.46 -2.21; O 113: 0.51 2.54 0.79; O 104: 1.85 -1.42 1.39; O 94: 0.91 -2.09 -1.47; O 76: -0.16 0.60 2.78; O 178: -0.86 -2.09 1.95; O 78: -2.23 1.96 -0.46; Ga 61: 2.28 1.96 0.78; In 15: -0.40 3.20 -1.08; In 8: -2.13 -2.75 0.47; In 13: -3.40 0.91 1.05; O 114: -1.44 -1.04 -3.27; Ga 49: -0.31 2.86 2.43; O 116: -2.08 2.31 2.51", "about_this_form": ["This form came from a search for H on metal, which usually isn't the lowest at this charge: in r²SCAN a hydroxyl beside a metal–metal bond is often lower.", "The film doesn't go back once this defect is undone, so its changes include a lasting rearrangement."], "nuclei": [{"nucleus": "²H of atom 180", "is": "an H on metal", "neighbours_(and_how_many_O_each_metal_has)": "Ga at 1.53 Å (3 O); nearest O at 2.59 and 2.63 Å", "C_Q_MHz": {"r²SCAN": 0.084, "LAK": 0.087, "HSE06": 0.084}, "η": {"r²SCAN": 0.08, "LAK": 0.09, "HSE06": 0.08}}, {"nucleus": "¹⁷O of atom 134", "is": "the most changed O within 4 Å", "neighbours_(and_how_many_O_each_metal_has)": "In at 2.10 Å (5 O), In at 2.12 Å (6 O), In at 2.13 Å (5 O), In at 2.56 Å (6 O)", "from_the_defect_Å": 2.59, "in_the_perfect_film": "Ga at 2.08 Å (5 O), In at 2.12 Å (6 O), In at 2.16 Å (5 O), In at 2.17 Å (5 O)", "moved_from_there_Å": 0.85, "in_the_perfect_film_in_r²SCAN": {"C_Q_MHz": 0.66, "η": 0.74}, "C_Q_MHz": {"r²SCAN": 3.65, "LAK": 3.44, "HSE06": 3.79}, "η": {"r²SCAN": 0.11, "LAK": 0.11, "HSE06": 0.12}}, {"nucleus": "⁷¹Ga of atom 57", "is": "the nearest metal to an H on metal", "neighbours": "O at 1.83, 1.89 and 1.90 Å; H at 1.53 Å; nearest metal Ga at 2.88 Å", "from_the_defect_Å": 1.53, "in_the_perfect_film": "O at 1.84, 1.89, 1.91, 1.98 and 2.08 Å; nearest metal Ga at 2.73 Å", "moved_from_there_Å": 0.26, "in_the_perfect_film_in_r²SCAN": {"C_Q_MHz": 10.2, "η": 0.77}, "C_Q_MHz": {"r²SCAN": -29.1, "LAK": -29.2, "HSE06": -29.8}, "η": {"r²SCAN": 0.27, "LAK": 0.27, "HSE06": 0.27}}], "other_atoms_within_4_Å": {"columns": "the atom (and its neighbours), its distance from the defect in Å, C_Q in MHz in the perfect film in r²SCAN, the same here in r²SCAN, LAK and HSE06, and η here in r²SCAN", "rows": ["In 24 (5 O) 2.50 174 381 377 401 0.37", "O 151 (Ga3) 2.63 5.32 5.52 5.13 5.71 0.67", "Ga 59 (4 O, was 5 O) 2.64 -25.3 29.6 29.7 30.3 0.20", "O 131 (In2Ga) 2.65 5.19 5.34 4.96 5.57 0.47", "O 113 (InGa2) 2.70 5.54 6.24 5.97 6.37 0.12", "O 104 (InGa2) 2.71 4.72 5.94 5.57 6.17 0.20", "O 94 (InGa2) 2.72 4.36 -4.19 -3.98 -4.35 0.92", "O 76 (InGa3, was InGa2) 2.85 4.70 3.81 3.68 3.90 0.64", "O 178 (In2Ga) 2.98 4.91 5.09 4.69 5.37 0.07", "O 78 (In4) 3.00 4.32 3.14 2.88 3.33 0.01", "Ga 61 (4 O) 3.11 15.2 14.8 14.7 15.1 0.21", "In 15 (6 O) 3.40 -237 233 230 245 0.97", "In 8 (5 O) 3.51 -267 295 293 309 0.67", "In 13 (6 O) 3.67 123 128 127 134 0.29", "O 114 (In3) 3.72 5.94 5.13 4.67 5.42 0.32", "Ga 49 (5 O, was 4 O) 3.77 22.0 18.7 18.8 19.2 0.10", "O 116 (In2Ga2) 4.00 3.50 3.41 3.21 3.56 0.46"]}, "run_times": ["r²SCAN ground state, with core levels and field gradients, in VASP, 2 runs (180 to 181 atoms): 545 to 1,002 s each on 16 vCPUs (AMD EPYC, Intel Xeon).", "LAK ground state, with core levels and field gradients, in VASP (181 atoms): 559 s on 16 vCPUs (AMD EPYC).", "HSE06 ground state, with core levels and field gradients, in VASP (181 atoms): 4,068 s on 16 vCPUs (AMD EPYC)."]}